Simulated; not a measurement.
{"formula": "SrCa3Mg", "space_group": "Pm-3m", "property": "orbital make-up of the electronic states", "method": {"name": "r²SCAN, with Löwdin's projections of the states", "program": "our DFT code", "known_error": "In our tests on 61 crystals, our DFT code and VASP agreed within 0.05 eV on a centre and 1 point on a share nine times in ten, but another choice of orbitals often changes a share by 10 to 60% of itself, and typically moves a centre by 0.1 eV, or by 0.3 for an early metal's d and 0.7 for a metal's p."}, "notes": ["Our DFT code projects the states on free atoms' orbitals, made orthogonal by Löwdin's method, and our own script averages over energy, so counts and shares are approximate.", "Densities of states are of both spins, and are converged to about 5%, except beside narrow peaks and in dips. Those at the Fermi level are averaged over about 0.1 eV, so beside a steep edge they take in its tail.", "The rest of the states lies in shells that aren't named, such as most elements' outer s, or in no orbital, as between the atoms. Most metals' empty p shells aren't projected on, so their neighbours' counts and shares take in part of that weight.", "The empty d shells of Sr and Ca are projected on for the shares, and not for the counts.", "The d shells of Sr and Ca are wide enough to take in part of the neighbours' states, so their weight at the Fermi level can be too high."], "caution": "The crystal's structure or ground state is in some doubt; see the notes after the results.", "structure": {"cell": {"a": 8.51}, "sites": [["Sr", "3c", 0, 0.5, 0.5], ["Ca", "1b", 0.5, 0.5, 0.5], ["Ca", "8g", 0.2218, 0.2218, 0.2218], ["Mg", "3d", 0.5, 0, 0]], "relaxed_in": "r²SCAN", "starting_structure": "a calculated one from the Alexandria database"}, "values": {"states_at_the_fermi_level_per_eV_per_atom": 0.99, "mean_states_per_eV_per_atom_in_ranges_from_the_fermi_level": {"−1.5 to 0 eV": 0.72, "−0.3 to 0 eV": 0.95, "0 to 0.3 eV": 0.95, "0 to 1.5 eV": 1.35}, "shares_at_the_fermi_level_percent": {"Ca 3d": 42, "Sr 4d": 24, "the rest": 34}, "states_at_the_fermi_level_per_eV_per_atom_of_its_element": {"Sr 4d": 1.18, "Ca 3d": 0.7}}, "ground_state": {"method": "r²SCAN", "program": "our DFT code", "energy_above_hull_meV_per_atom": 80, "magnetic_order": "ferromagnetic"}, "notes_on_the_results": {"notes": ["This analysis names no shell of its elements.", "Within 1.5 eV of the Fermi level the density of states, per eV and atom and averaged over about 0.1 eV, is highest (2.26) at +0.95 eV. It stays above half of that from +0.38 to +1.33 eV. Within 1.5 eV of the Fermi level it is lowest (0.46) at the lower end of that range.", "The remaining notes are on the crystal's structure and ground state.", "DFT often gives a metal weak moments that the real one lacks, so this one's may not be real."]}, "run_times": {"this_property": ["Our DFT code, r²SCAN single point with density of states, 2 runs (15 atoms, 4×4×4 k-mesh, 8×8×8 k-mesh for the density of states, spin-polarised): 48 to 66 s each on 16 vCPUs (AMD EPYC)."]}}